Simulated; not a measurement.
{"formula": "ScCu2Ge2", "space_group": "I4/mmm", "property": "optical response and colour of a metal", "method": {"name": "r²SCAN", "program": "dft", "known_error": "In our tests on 21 metals, its reflectance near 633 nm missed the measured one by 4 percentage points in the median, but by 19 to 28 in copper, TiN and AuAl₂, and in an earlier test by 38 in VN."}, "notes": ["The spectrum is that of independent particles, without local fields or spin–orbit coupling. The free electrons' damping isn't calculated, but taken as 0.1 eV. The transitions between bands are smeared by 0.1 eV, and their lifetimes, which would smooth peaks and dips, are left out.", "A reflectance is a flat surface's at normal incidence, and the colour is that of its mirror reflection in daylight. They and ε are means over polarisations. The film is free-standing and has that mean ε, and the sunlight is AM1.5G. The sphere is far smaller than the wavelength, and a value for a range is a mean over photon energy.", "r²SCAN puts the filled d bands of Cu too high, so any transitions from them begin too low, in a true metal by some tenths of an eV.", "The lowest plasmon is taken as the first energy at which ε₁ rises through zero with an ε₂ under 2, or under 5 if that zero is sharp. The strongest peak of energy loss can lie far higher. Over 8 eV ε₁ often grazes zero, so the plasmon can be many eV wide, and another zero could have counted. Its energy hasn't been tested against measurement."], "structure": {"cell": {"a": 3.878, "c": 10.397}, "sites": [["Sc", "2a", 0, 0, 0], ["Cu", "4d", 0, 0.5, 0.25], ["Ge", "4e", 0, 0, 0.3855]], "relaxed_in": "r²SCAN", "starting_structure": "a calculated one from the Alexandria database"}, "values": {"unscreened_plasma_energy_of_free_electrons_eV": 4.33, "least_unscreened_plasma_energy_over_polarisations_eV": 3.87, "polarisation_of_plasmon_and_onset": "across c", "lowest_plasmon_eV": 16.53, "interband_onset_eV": null, "reflectance_percent": {"450 nm": 47, "550 nm": 53, "633 nm": 56, "650 nm": 56}, "permittivity_at_633_nm": {"ε1": -1.3, "ε2": 21}, "interband_ε2": {"0.5 eV": 42, "0.75 eV": 42, "1 eV": 33, "1.25 eV": 25, "1.5 eV": 23, "2 eV": 20, "3 eV": 11, "5 eV": 9.2}, "plasmonic_quality_−ε1/ε2_at_633_nm": 0.06, "colour_CIELAB": {"L*": 78, "a*": 0, "b*": 6, "C*": 6}, "sunlight_absorbed_by_an_opaque_piece_percent": 44, "daylight_through_a_10_nm_film_percent": 25, "width_of_hyperbolic_range_eV": 0.0, "absorption_of_a_small_sphere_in_water_um2_per_um3": {"400 to 700 nm": 17, "700 to 1350 nm": 5.3}, "mean_interband_ε2_from_800_to_2500_nm": 32}, "ground_state": {"method": "r²SCAN", "program": "dft", "energy_above_hull_meV_per_atom": 43, "magnetic_order": "none"}, "notes_on_the_results": {"notes": ["The free electrons' plasma energy is 4.33 eV (4.5 across c and 3.9 along c). The plasmon is given for light polarised across c, where the crystal conducts best. That polarisation's ε₁ first rises through zero at 0.68 eV, but with an ε₂ of 28 that is too damped to count as a plasmon. The lowest zero that is sharp, or has little loss, is the plasmon at 16.53 eV.", "Up to 8 eV, the mean ε₂ of the transitions between bands has local peaks of 41 at 0.7 eV and 14 at 3.6 eV. For light polarised across c, the ε₂ of the transitions between bands is already over 1 at 0.3 eV, the lowest energy that is looked at, so no onset is given. A clear window, in which it stays under 1 just above the plasmon, is looked for only where the plasmon lies under 5 eV.", "At 633 nm, by axis, ε is 0.17 + 21i across c and −4.2 + 21i along c. Depending on the polarisation, it reflects 54% across c and 59% along c, a contrast of 4 points by the unrounded values.", "The absorption of a small sphere of it in water has no strong, clear peak between 0.5 and 5 eV, but rises to 53 μm² per μm³ by 5 eV. The sphere's plasmon needs ε₁ near −3.5 and a small ε₂.", "From 5.00 eV to 5.43 eV, ε₁ is negative for one polarisation and positive for another, and that is the widest of several such stretches. But to count as hyperbolic it has to be larger in size than ε₂ in both, and no such range is 0.05 eV wide. Within that stretch it comes nearest at 5.24 eV, where ε is 1.9 + 8.9i across c and −3.5 + 10i along c."]}, "run_times": {"this_property": ["r²SCAN single point with independent-particle optics (5 atoms, 864 k-points, 69 bands, k·p interpolation between the k-points): 47 s on 4 vCPUs (AMD EPYC)."]}}